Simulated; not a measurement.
{"formula": "KEu(SeO4)2", "space_group": "P-1", "property": "refractive index and optical absorption", "method": {"name": "r²SCAN by independent particles, moved to HSE06's gap, without excitons, local fields, phonons or spin–orbit coupling", "program": "dft", "known_error": "We have no test on magnets, and in our tests on 54 other crystals with direct gaps over 1.2 eV, it missed the refractive index measured below the gap by 3% on average."}, "notes": ["Spin–orbit coupling, which is left out, splits a partly filled f shell, and may change the gap and this spectrum markedly.", "The onsets share the error of HSE06's gap. We have no test on trivalent europium, whose empty 4f level may set the gap, and in our tests on three chalcogenides of divalent europium, whose gaps start from 4f levels, HSE06 was 1 to 1.5 eV narrower than the measured gap.", "Coordinates of k are in the reciprocal axes of the conventional cell.", "The remaining notes are on the crystal's structure and ground state.", "r²SCAN puts Eu's filled 4f levels too high, which narrows the gap of a compound of divalent Eu or closes it, and its volume can be 5% too small. It also binds trivalent Eu too weakly, by about 0.6 eV for each Eu atom beyond its usual error, in our test against measurement.", "Beside the open 4f shell of trivalent Ce, Eu or Yb, the gap in r²SCAN usually opens at the 4f levels, and was 4 to 8 times too narrow in our tests on five oxides.", "r²SCAN can choose the wrong magnetic order, or give one to a crystal that really has none."], "caution": "Some of these results are doubtful; see the notes after them.", "values": {"refractive_index_at_long_wavelengths": 1.72, "electronic_permittivity": 2.98, "refractive_index_at_589_nm": 1.77, "refractive_index_at_589_nm_by_polarisation": {"at 44° from b": 1.74, "at 47° from b": 1.76, "at 36° from c": 1.8}, "birefringence_at_long_wavelengths": 0.05, "birefringence_at_589_nm": 0.064, "abbe_number": 17, "onset_of_direct_absorption_at_1_per_μm_eV": 3.14, "onset_above_band_gap_eV": 0.03, "onset_of_direct_absorption_at_10_per_μm_eV": 3.21, "direct_absorption_at_589_nm_per_μm": 0, "efficiency_of_an_ideal_solar_cell_0.5_μm_thick_by_direct_absorption_percent": 3.1}, "structure": {"cell": {"a": 5.758, "b": 7.042, "c": 8.798, "alpha": 95.02, "beta": 91.84, "gamma": 88.89}, "sites": [["K", "2i", 0.2471, 0.3531, 0.3054], ["Eu", "2i", 0.2077, 0.2046, 0.7776], ["Se", "2i", 0.2587, 0.8342, 0.4332], ["Se", "2i", 0.2742, 0.7175, 0.9498], ["O", "2i", 0.0298, 0.6939, 0.4342], ["O", "2i", 0.1148, 0.657, 0.0892], ["O", "2i", 0.1776, 0.9832, 0.3081], ["O", "2i", 0.195, 0.9317, 0.9094], ["O", "2i", 0.239, 0.5662, 0.7981], ["O", "2i", 0.3209, 0.934, 0.6041], ["O", "2i", 0.4484, 0.2827, 0.9965], ["O", "2i", 0.4829, 0.6982, 0.3773]], "relaxed_in": "r²SCAN", "starting_structure": "a guess, made by putting other elements into another crystal's structure, and relaxing or resizing it with learned potentials"}, "ground_state": {"method": "r²SCAN", "program": "dft", "energy_above_hull_meV_per_atom": 0, "magnetic_order": "ferromagnetic", "kind_of_order_is_decided_in_this_method": false}, "notes_on_the_results": {"notes": ["Every transition is moved up by 2.58 eV, which makes the least direct gap 3.14 eV, as in HSE06. The band gap in HSE06 is 3.11 eV, and without phonons nothing is absorbed between the two.", "The transition across r²SCAN's least direct gap, at a point near k = (0.04, 0.26, 0.34), is forbidden or nearly so: its Kane energy 2|p|²/m is under 0.01 eV. No transition at that point up to 3.0 eV higher has a mean Kane energy of 1 eV. But absorption is strong just above that gap, so the transition across the least direct gap doesn't describe the edge.", "The polarisations' onsets lie close together: their spread, from where one reaches 1 per μm to where all do, is 0.04 eV.", "Up to 10 eV, the mean ε₂, smoothed by 0.1 eV, has a peak of 1.4 at 3.3 eV.", "Sunlight (AM1.5G) offers 1.3 mA/cm² above the band gap of 3.11 eV, of which a film 500 nm thick on a mirror, with no reflection at its front, absorbs 1.2. With only the radiative loss of a perfect absorber with that gap, a film's efficiency would be 3.1%. That is as uncertain as the absorption near the edge.", "The shift exceeds the gap that it corrects, so the strength of the absorption near the edge is uncertain. Where that absorption is strong, the index is uncertain too, even at long wavelengths. In a magnet one shift for all transitions is crude, and those within an ion's own shell, which colour many such crystals, are missing. r²SCAN misplaces the f levels of Eu, so the transitions from or to them are unreliable.", "The remaining notes are on the crystal's structure and ground state.", "Its Eu has a moment of about 6 μB, which marks it as trivalent, or nearly so. The real trivalent ion has no moment in its ground state, since its orbital moment, which is left out here, cancels its spin. r²SCAN also puts its one empty majority-spin 4f level at or just above the Fermi level, which closes any real gap or makes it far too narrow.", "The magnetic order is undecided, since the lowest states are too close to rank with confidence."]}, "run_times": {"this_property": ["HSE06 single point with band energies (24 atoms, 24 k-points, bands at 6 k-points, spin-polarised): 2.4 min on 16 vCPUs (Intel Xeon).", "r²SCAN single point with independent-particle optics (24 atoms, 120 k-points, 60-point k-mesh for the optics, 211 bands, k·p interpolation between the k-points, spin-polarised): 2.3 min on 16 vCPUs (Intel Xeon).", "r²SCAN single point with independent-particle optics (24 atoms, 120 k-points, 1 k-point for the optics, 56 empty bands, spin-polarised): 4.2 min on 16 vCPUs (Intel Xeon).", "Together these used 2.4 vCPU-hours."]}}